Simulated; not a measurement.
{"formula": "Hf2Mo", "space_group": "I4/mmm", "property": "magnetic ground state among collinear orders", "method": {"name": "r²SCAN", "program": "dft", "known_error": "On metals with no moment on V to Ni or in an f shell in our tests, it told rightly whether a magnet has a net moment or is an antiferromagnet in 4 of 7, gave moments to 7 of 18 that have no magnetic order, and made weak magnets' moments several times too large. Its competing phases and elements may have used any of our builds. Put on one zero, their energies agreed within 0.13 meV per atom in nine of ten, but about one magnetic run in fifty ended in another state."}, "notes": ["The moments are spins alone, and a site's is that within a sphere whose radius is about 0.4 of its atom's shortest bond.", "The values with spin–orbit coupling rest on a further run, with no atom moved and the spins started along c. All the others leave it out.", "The polarisation is averaged over about 0.1 eV."], "caution": "Some of these results are doubtful; see the notes after them.", "structure": {"cell": {"a": 3.373, "c": 10.489}, "sites": [["Hf", "4e", 0, 0, 0.3534], ["Mo", "2a", 0, 0, 0]], "relaxed_in": "r²SCAN", "starting_structure": "a calculated one from the Alexandria database"}, "values": {"magnetic_order": "ferrimagnetic", "kind_of_order_is_decided_in_this_method": false, "net_moment_μB_per_formula_unit": 0.56, "magnetisation_T": 0.11, "site_moments_μB": {"Hf": 0.16, "Mo": -0.08}, "spin_polarisation_at_fermi_level_percent": 13, "with_spin_orbit": {"sizes_of_spin_moments_μB": {"Hf": 0.15}, "net_spin_moment_μB_per_formula_unit": 0.55}, "without_it_on_the_same_k_points": {"sizes_of_spin_moments_μB": {"Hf": 0.16}, "net_spin_moment_μB_per_formula_unit": 0.56}, "list_of_orders": [{"order": "parallel spins (0.1 μB on Hf)", "energy_meV_per_magnetic_atom": 0}, {"order": "no moments", "energy_meV_per_magnetic_atom": 0.5}]}, "ground_state": {"method": "r²SCAN", "program": "dft", "energy_above_hull_meV_per_atom": 87}, "notes_on_the_results": {"notes": ["By their coarse meshes of k-points, the list's energies can be several meV off.", "The magnetic order is undecided, since the lowest states are too close to rank with confidence. One of them has no moments, and the values are for another. Spins are opposed in all of the Hf–Mo pairs at 2.84 Å and in none of the Hf–Hf pairs at 3.08 Å. DFT often gives a metal weak moments that the real one lacks, so this one's may not be real.", "This is the lowest state found from seven collinear starts. The list's distances and energies, per Hf or Mo atom, are from rougher runs with fewer k-points, on the structure relaxed from parallel spins. With the two compared states relaxed and with the full k-points, the best other state whose large spins aren't parallel lies 1.1 meV per Hf or Mo atom higher."]}}